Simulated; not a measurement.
{"film": "amorphous In–Ga oxide (In:Ga = 1:1)", "defect": "one added H", "method": "Plane-wave PAW DFT in VASP 6.6.1, with the potentials In_d, Ga_d_GW, Zn, O and H, at 450 eV, in a periodic amorphous cell of about 72 metal atoms, made self-consistent at the one k-point (¼, ¼, ¼). Each run begins with a rough one in PBEsol, which in a charged cell gives a BRMIX warning, as it starts from neutral atoms. Every run is a single point at a structure that r²SCAN relaxed in our DFT code, in a cell that a learned potential had quenched. A defect's structure is a minimum from a search about one site. It needn't be the lowest there, nor its charge the stable one. The cell has one defect for about 100 O, and a uniform background cancels any charge. Its O are matched to the perfect film's by the least movement, which also names any vacant site, and a distance from the defect is from the nearest of that site and its H. r²SCAN and LAK are meta-GGAs, and HSE06 is a screened hybrid. A quadrupole coupling, as NMR sees it, is C_Q = eQV_zz/h, where V_zz is the largest principal value in size of the electric field gradient at the nucleus, with the atoms at rest and no spin. η is that tensor's asymmetry, from 0 to 1, and near 1 the sign of C_Q means little. Q is 2.85783 for ²H, −25.58 for ¹⁷O, 772 for ¹¹⁵In, 107 for ⁷¹Ga and 122 for ⁶⁷Zn, in mb (Pyykkö, Mol. Phys. 116, 1328, 2018), the last good to 8%. The cores are frozen, so their polarisation is left out. The atoms described are any H, any hydroxyl's O, the nearest metal to any H on metal and, where electrons are trapped, the nearby metal or pair of metals whose spheres gain most s electrons in r²SCAN. Beside an H, those must also match the metals that hold the electrons in our DFT code. If that leaves no O or no metal, the most changed one is added, which is that within 4 Å whose 1s level the defect moves most, up or down. In, Ga and Zn count as bonded to O within 2.65, 2.35 and 2.5 Å, and to H within 2.45, 2.2 and 2.25, and H to O within 1.3.", "film's_making": "The film is modelled by 8 cubic, periodic and stoichiometric cells of 180 atoms, with no surface and no hydrogen of their own. A learned potential cooled each from a melt, at 10 K/ps from 1,900 to 700 K, at no pressure. r²SCAN relaxed the cells to zero pressure, though a cube keeps a shear stress of about 1 GPa, and aged them: it put a vacancy (neutral, and +2) or a proton at each O, or a hydride beside each metal atom, relaxed, undid that and relaxed again, and kept any form that was over 0.04 eV lower with no O–O or metal–metal bond. A wider search can still find lower ones. A sputtered or ALD film isn't made so, and its structure may differ.", "known_errors": "Against PySCF's r²SCAN with all electrons in 11 small molecules, the gradients at In, Ga and Zn were on average 10 to 12% too small with the usual potentials, and 2 to 4% with semicore ones, which free the next s and p shells. With either they were about 4% too small at O, and 3% too large at H. In four cells of amorphous InGaZnO₄, semicore potentials raised In's by 10%, Ga's by 9% and Zn's by 4%. No value here is corrected for that. In five defects' cells with the usual potentials, a cutoff of 600 eV or four k-points moved an element's in r²SCAN by under 1% on average. No larger cell was tried, and no second code has repeated a film.", "lab_check": "Against seven measured couplings of Zn, Ga and O in crystalline oxides and hydroxides, r²SCAN's median miss was 20%, which misses our bar of 15%, LAK's 20% and HSE06's 18%. r²SCAN's were 20 to 26% too small at three Ga, 43% at the one Zn, and up to 17% too large at three O. With semicore potentials, which we tried afterwards, its median miss was 18%. We found none at In or H, or in a film.", "series": "Quadrupole couplings: added H atoms in amorphous In–Ga oxide (In:Ga = 1:1)", "cell": {"name": "cell 7, site 116", "atoms_with_no_defect": "In36 Ga36 O108", "side_Å": 13.26, "film's_density_g/cm³": 6.02}, "charge": "+1", "hydrogen_is": "a hydroxyl", "atoms_within_4_Å_of_the_defect_or_described_below,_by_their_numbers_in_this_cell,_xyz_in_Å": "H 180: 0.00 0.00 0.00; O 168: -0.66 -0.69 0.22; O 107: 1.47 0.93 0.42; Ga 41: 0.21 -1.62 1.69; Ga 47: 1.76 0.83 -1.37; O 161: 1.95 -1.72 0.85; O 90: -1.60 1.83 1.28; O 148: 1.27 -0.67 -2.39; In 4: -0.95 -2.42 -1.04; In 33: 0.52 2.48 1.42; Ga 68: -2.44 0.25 1.74; O 116: -1.55 -1.12 2.65; O 142: -0.44 -3.21 0.94; O 94: 1.16 2.24 -2.36; O 149: -1.24 -1.58 -2.93; In 12: 3.43 -0.15 0.96; O 106: -3.53 -0.58 0.52; O 95: 0.51 1.60 3.32; O 127: 3.54 0.23 -1.16; Ga 59: -2.10 3.12 0.03; O 152: 0.88 -1.24 3.46; O 77: -0.35 3.85 -0.07; In 30: 2.22 -3.22 -0.53; O 104: -1.25 1.26 -3.53; O 153: -2.97 2.29 -1.36", "about_this_form": ["The film doesn't go back once this defect is undone, so its changes include a lasting rearrangement."], "nuclei": [{"nucleus": "²H of atom 180", "is": "a hydroxyl's H", "neighbours_(and_how_many_O_each_metal_has)": "nearest O at 0.975 and 1.79 Å; its O has Ga at 1.95 Å (5 O), In at 2.16 Å (5 O)", "C_Q_MHz": {"r²SCAN": 0.262, "LAK": 0.262, "HSE06": 0.264}, "η": {"r²SCAN": 0.03, "LAK": 0.03, "HSE06": 0.03}}, {"nucleus": "¹⁷O of atom 168", "is": "a hydroxyl's O", "neighbours_(and_how_many_O_each_metal_has)": "Ga at 1.95 Å (5 O), In at 2.16 Å (5 O); H at 0.975 Å", "from_the_defect_Å": 0.98, "in_the_perfect_film": "Ga at 1.91 Å (4 O), Ga at 1.97 Å (5 O), In at 2.11 Å (5 O)", "moved_from_there_Å": 0.42, "in_the_perfect_film_in_r²SCAN": {"C_Q_MHz": 4.19, "η": 0.41}, "C_Q_MHz": {"r²SCAN": -4.92, "LAK": -5.13, "HSE06": -4.97}, "η": {"r²SCAN": 0.85, "LAK": 0.8, "HSE06": 0.85}}, {"nucleus": "¹¹⁵In of atom 12", "is": "the most changed metal within 4 Å", "neighbours": "O at 2.15, 2.15, 2.16, 2.26, 2.30 and 2.37 Å; nearest metal Ga at 3.04 Å", "from_the_defect_Å": 3.56, "in_the_perfect_film": "O at 2.07, 2.16, 2.17, 2.19, 2.31 and 2.38 Å; nearest metal Ga at 3.27 Å", "moved_from_there_Å": 0.06, "in_the_perfect_film_in_r²SCAN": {"C_Q_MHz": -158, "η": 0.27}, "C_Q_MHz": {"r²SCAN": 132, "LAK": 129, "HSE06": 138}, "η": {"r²SCAN": 0.83, "LAK": 0.84, "HSE06": 0.82}}], "other_atoms_within_4_Å": {"columns": "the atom (and its neighbours), its distance from the defect in Å, C_Q in MHz in the perfect film in r²SCAN, the same here in r²SCAN, LAK and HSE06, and η here in r²SCAN", "rows": ["O 107 (In2Ga) 1.79 5.70 4.38 4.15 4.58 0.52", "Ga 41 (5 O) 2.35 11.4 14.5 14.8 15.0 0.55", "Ga 47 (4 O) 2.38 32.7 22.1 22.0 23.1 0.51", "O 161 (In2Ga) 2.74 6.02 6.36 5.94 6.61 0.31", "O 90 (InGa2) 2.75 5.36 5.54 5.15 5.75 0.69", "O 148 (InGa2) 2.79 -3.93 -4.35 -4.17 -4.43 0.45", "In 4 (5 O) 2.80 130 127 126 135 0.81", "In 33 (6 O) 2.91 72 38 38 39 0.35", "Ga 68 (4 O) 3.00 16.0 18.1 18.5 18.8 0.50", "O 116 (Ga3) 3.27 4.64 3.93 3.66 4.15 0.72", "O 142 (In2Ga) 3.37 4.40 4.25 3.92 4.50 0.08", "O 94 (InGa2) 3.46 6.70 6.43 5.99 6.66 0.22", "O 149 (InGa2) 3.56 5.11 5.65 5.30 5.84 0.28", "O 106 (In2Ga) 3.61 6.15 6.34 5.92 6.60 0.20", "O 95 (InGa2) 3.72 5.69 5.68 5.32 5.92 0.52", "O 127 (In3Ga, was In3) 3.73 4.19 2.26 2.11 2.39 0.90", "Ga 59 (4 O) 3.76 17.9 17.8 17.7 18.4 0.39", "O 152 (Ga3) 3.78 5.05 5.24 5.04 5.36 0.42", "O 77 (In2Ga2) 3.87 -1.76 -1.97 -1.86 -2.04 0.48", "In 30 (5 O) 3.95 218 -190 -188 -201 0.95", "O 104 (Ga3) 3.95 4.49 5.04 4.72 5.20 0.33", "O 153 (InGa2) 3.99 4.96 4.88 4.50 5.13 0.23"]}, "run_times": ["r²SCAN ground state, with core levels and field gradients, in VASP, 2 runs (180 to 181 atoms): 544 to 663 s each on 16 vCPUs (AMD EPYC).", "LAK ground state, with core levels and field gradients, in VASP (181 atoms): 1,261 s on 16 vCPUs (Intel Xeon).", "HSE06 ground state, with core levels and field gradients, in VASP (181 atoms): 2,292 s on 16 vCPUs (Intel Xeon)."]}